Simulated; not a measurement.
{"material": "amorphous SiO₂/largely crystalline HfO₂ with an oxide layer of In, at 10.9×10¹⁴ cations/cm²", "family": "thinner and thicker dipole layers between amorphous silica and largely crystalline hafnia", "design": {"dopant": "In", "codopant": null, "share": 50, "cations": 12}, "added_cations_1e14_per_cm2": {"In": 10.88}, "method": "Learned potentials made this structure. NEP89 quenched the two films, and PET-MAD relaxed them, and then, with every mass set to 25 u, melted the middle of the stack at 5000 K, held it at 3200 K for 4.5 ps, cooled it to 1400 K in 9 ps and then to 100 K, and relaxed it. r²SCAN at 500 eV (PAW, Γ point, dipole correction) then relaxed it for up to 12 steps, towards 0.12 eV/Å. Atoms tagged 0 stayed where the potentials put them, and those tagged 2 moved as one body. The undoped stacks' and crystalline oxides' values were calculated beforehand in the DFT code, with the same PAW files. A threshold shift is the vacuum step of a blank, which is the same stack with a layer of HfO₂, less this stack's. The blank's layer has as many cations as this one. What HSE06 adds to the blank is taken from a blank with eight. No cell was tested for whether bonds still join the silica to the hafnia.", "check_against_measurements": "At this dose the method failed its check. With La, Al and Y, mean shifts from the blank were 0.37 V off, where predicting no shift gives 0.29, though the three came out in the measured order. From the stack with no layer, which wasn't the check's zero, they were 0.20 V off. The measured values were interpolated or scaled from other doses, and the other elements and quantities are unchecked at this one. No measured shift was compared for In.", "limits": "There is no silicon channel, gate metal or fixed charge, and the layer was put at the interface by hand. The potentials have no explicit long-range electrostatics. PET-MAD's energies favour large dipoles more than r²SCAN's do, so it probably exaggerates differences between layers. The slab's free faces can set its gap. The melt's height is fixed by an assumed volume for each oxide, which the added thickness mostly repeats.", "note": "This is one small glass. Its step scatters from glass to glass by 0.6 to 1.2 V, depending on the layer, so only the mean of many is a prediction. A state's shares are as the DFT code divides it among the atoms, and another division would give other shares.", "zero_of_the_shifts": "The blank only adds HfO₂ to HfO₂, which should shift nothing, yet its vacuum step lies 0.41 ± 0.05 V from that of the stack with no layer, for an unknown cause. So the zero of these shifts is unsure by about that much, and those from the blank were mostly more negative than the measured ones. This layer's mean shift is negative from the blank and positive from the stack with no layer, so the calculation doesn't show which way it moves a threshold.", "threshold_shift_of_all_cells_V": {"mean": -0.212, "standard_error": 0.07, "cells": 126, "mean_from_the_stack_with_no_layer": 0.197}, "r2SCAN": {"vacuum_step_hafnia_less_silica_eV": -2.2, "slab_gap_eV": 2.336, "highest_filled_state_shares": {"Si": 0.01, "O": 0.96, "Hf": 0.0, "In": 0.04}, "lowest_empty_state_shares": {"Si": 0.03, "O": 0.55, "Hf": 0.06, "In": 0.35}, "threshold_shift_V": 0.264, "largest_force_left_eV_per_angstrom": 0.099, "dopants": {"In": {"effective_coordination_number": 4.89, "oxygen_bond_angstrom": 2.129, "share_of_its_oxygens_on_Si": 0.43, "share_of_its_oxygens_on_Hf": 0.55}}, "Si_O_Si_bridges": 39, "oxygens_on_one_Si": 19, "O_O_bonds": 0}, "structure_from_the_learned_potentials": {"cell_angstrom": [10.5, 10.5, 30.0], "elements": "Si O Si Si Si O O Si O O Si O O O O O Si O Si O O O O Si O Si Si O O O O Si O O O Si Si Si O O O Si Si Si Si O Si O O O O O O Si O O Si O O O O O O O O O Si O O Si O O Hf Hf O O O O Hf O Hf O O O O O O O Hf O O O O Hf Hf O O O Hf Hf O O Hf Hf O O O Hf O O O O O O O Hf Hf O Hf O O O O O O O O Hf O Hf O Hf Hf O O Hf O Hf O Hf O Hf Hf O In In O O O O O In O O O In O O In O In In In O O O In O In O O In In O", "tags": "000101000001100001110101011000110100001110110110101011000011010011101011212221211122111211212222122122212211221122212211112211121211211221221111111111111111111111111111111111", "positions_angstrom": [[4.517, 4.554, 6.054], [3.075, 4.313, 6.747], [4.161, 9.939, 6.071], [9.516, 6.893, 14.642], [8.043, 7.101, 6.137], [4.136, 0.61, 10.213], [4.951, 3.144, 5.398], [3.866, 0.668, 8.552], [1.1, 3.578, 8.414], [8.564, 9.489, 8.503], [5.426, 1.963, 6.415], [7.588, 0.334, 10.417], [5.425, 2.573, 19.388], [9.339, 2.092, 8.142], [1.422, 2.11, 6.307], [8.844, 5.83, 5.54], [1.598, 0.598, 6.888], [9.218, 7.335, 16.171], [4.474, 0.576, 11.833], [6.348, 8.573, 9.783], [9.036, 8.365, 6.199], [8.267, 2.504, 12.194], [6.899, 2.22, 6.98], [8.84, 6.658, 17.64], [2.257, 0.732, 8.366], [5.746, 7.267, 10.557], [7.783, 9.331, 9.919], [7.51, 6.721, 7.634], [4.508, 1.939, 7.768], [8.569, 0.456, 6.246], [9.245, 5.984, 11.68], [8.317, 7.235, 12.005], [5.689, 4.797, 7.161], [6.644, 3.152, 14.066], [2.621, 10.382, 5.852], [6.006, 6.187, 7.933], [9.541, 4.578, 6.256], [8.461, 1.982, 6.761], [4.224, 7.462, 11.046], [5.754, 6.035, 9.502], [8.673, 8.467, 10.995], [9.264, 9.726, 7.035], [7.02, 1.953, 13.086], [1.395, 8.697, 13.972], [1.624, 3.633, 6.861], [7.575, 0.55, 13.716], [3.723, 8.739, 16.204], [5.227, 0.574, 5.6], [6.722, 6.929, 11.806], [0.638, 4.596, 5.997], [2.245, 1.517, 15.315], [5.017, 7.252, 7.212], [4.886, 1.14, 15.357], [3.82, 8.098, 12.492], [9.304, 4.631, 7.889], [4.519, 5.859, 5.063], [5.155, 7.275, 5.586], [0.322, 10.137, 7.08], [4.165, 7.066, 13.663], [0.667, 0.935, 11.237], [6.736, 7.377, 5.202], [3.336, 1.158, 12.984], [4.384, 8.617, 5.165], [4.37, 9.854, 7.711], [8.498, 7.628, 13.602], [6.786, 2.872, 17.357], [3.656, 1.891, 14.52], [8.979, 3.137, 5.739], [2.24, 8.504, 12.584], [10.008, 3.449, 8.774], [5.713, 1.544, 12.167], [9.764, 3.395, 10.332], [3.687, 2.948, 23.417], [1.855, 1.31, 20.894], [8.93, 1.537, 22.931], [3.689, 1.576, 24.891], [1.94, 4.066, 23.114], [1.945, 0.042, 19.186], [0.188, 2.951, 23.412], [7.423, 7.664, 17.866], [5.473, 1.219, 20.892], [2.231, 5.193, 19.008], [5.436, 1.537, 22.931], [3.685, 6.836, 24.862], [0.133, 2.618, 21.263], [0.26, 7.999, 21.221], [9.515, 7.576, 18.974], [1.942, 9.323, 23.103], [7.104, 3.857, 19.202], [7.148, 0.145, 21.059], [7.188, 4.396, 24.935], [0.203, 5.426, 20.691], [3.684, 4.394, 24.937], [0.191, 8.206, 23.383], [5.436, 5.544, 24.501], [8.936, 4.063, 23.12], [10.288, 5.586, 17.671], [3.694, 9.632, 24.921], [8.941, 0.281, 24.509], [1.979, 6.578, 20.735], [5.436, 4.064, 23.125], [0.19, 4.396, 24.93], [7.19, 8.202, 23.387], [3.698, 3.857, 19.62], [0.187, 6.836, 24.855], [5.433, 6.791, 22.909], [3.679, 2.676, 21.3], [8.868, 1.317, 20.82], [5.445, 9.32, 23.106], [1.94, 6.796, 22.905], [1.861, 7.938, 19.05], [0.121, 0.127, 20.889], [7.185, 1.578, 24.892], [0.192, 9.634, 24.921], [0.19, 1.577, 24.882], [8.982, 1.379, 17.296], [3.692, 8.203, 23.384], [7.185, 6.836, 24.863], [5.431, 1.421, 17.442], [5.163, 7.906, 19.158], [8.913, 2.586, 19.057], [5.295, 8.694, 15.796], [8.932, 6.792, 22.906], [7.194, 9.633, 24.926], [7.228, 2.72, 21.178], [3.653, 5.355, 21.035], [7.254, 7.831, 21.137], [1.939, 5.544, 24.494], [5.375, 5.097, 19.043], [7.185, 2.95, 23.418], [3.701, 0.148, 20.975], [9.108, 6.685, 20.847], [8.937, 5.544, 24.496], [3.805, 3.424, 14.213], [7.876, 5.243, 17.616], [5.443, 0.282, 24.51], [1.944, 1.54, 22.929], [1.962, 1.321, 17.395], [8.94, 9.321, 23.104], [1.943, 0.282, 24.507], [4.68, 9.552, 12.45], [3.625, 9.26, 19.482], [0.156, 9.404, 19.275], [7.768, 5.32, 20.368], [1.07, 1.22, 13.176], [9.543, 4.147, 12.37], [3.689, 2.382, 17.546], [3.507, 8.008, 21.184], [8.791, 10.379, 19.158], [3.599, 7.221, 16.855], [0.582, 2.779, 17.311], [7.395, 4.126, 15.678], [9.023, 2.715, 15.841], [0.48, 3.197, 13.521], [0.444, 9.963, 13.985], [0.33, 3.892, 15.494], [0.548, 7.331, 14.303], [9.296, 5.25, 14.582], [9.295, 1.29, 10.788], [5.412, 0.04, 19.031], [7.07, 9.126, 19.376], [1.723, 6.393, 17.372], [5.684, 6.639, 17.428], [3.482, 9.905, 17.331], [1.981, 2.593, 19.37], [1.987, 5.176, 15.728], [0.285, 3.946, 19.169], [7.266, 0.362, 16.81], [6.455, 10.089, 14.987], [0.122, 0.126, 17.438], [2.538, 8.888, 15.139], [5.443, 6.534, 20.78], [3.882, 5.365, 14.779], [5.689, 5.389, 15.823]]}, "structure_after_r2SCAN": {"cell_angstrom": [10.5, 10.5, 30.0], "elements": "Si O Si Si Si O O Si O O Si O O O O O Si O Si O O O O Si O Si Si O O O O Si O O O Si Si Si O O O Si Si Si Si O Si O O O O O O Si O O Si O O O O O O O O O Si O O Si O O Hf Hf O O O O Hf O Hf O O O O O O O Hf O O O O Hf Hf O O O Hf Hf O O Hf Hf O O O Hf O O O O O O O Hf Hf O Hf O O O O O O O O Hf O Hf O Hf Hf O O Hf O Hf O Hf O Hf Hf O In In O O O O O In O O O In O O In O In In In O O O In O In O O In In O", "tags": "000101000001100001110101011000110100001110110110101011000011010011101011212221211122111211212222122122212211221122212211112211121211211221221111111111111111111111111111111111", "positions_angstrom": [[4.517, 4.554, 6.054], [3.075, 4.313, 6.747], [4.161, 9.939, 6.071], [9.378, 7.138, 14.474], [8.043, 7.101, 6.137], [4.084, 0.634, 10.186], [4.951, 3.144, 5.398], [3.866, 0.668, 8.552], [1.1, 3.578, 8.414], [8.564, 9.489, 8.503], [5.426, 1.963, 6.415], [7.3, 0.485, 10.168], [5.244, 2.921, 19.102], [9.339, 2.092, 8.142], [1.422, 2.11, 6.307], [8.844, 5.83, 5.54], [1.598, 0.598, 6.888], [9.226, 7.64, 16.003], [4.342, 0.692, 11.785], [6.242, 8.628, 9.616], [9.036, 8.365, 6.199], [7.992, 2.768, 12.005], [6.899, 2.22, 6.98], [8.681, 6.972, 17.421], [2.257, 0.732, 8.366], [5.599, 7.39, 10.448], [7.618, 9.462, 9.806], [7.51, 6.721, 7.634], [4.508, 1.939, 7.768], [8.569, 0.456, 6.246], [9.034, 6.234, 11.622], [8.09, 7.471, 11.96], [5.689, 4.797, 7.161], [6.432, 3.43, 13.933], [2.621, 10.382, 5.852], [6.006, 6.187, 7.933], [9.541, 4.578, 6.256], [8.461, 1.982, 6.761], [4.074, 7.684, 10.875], [5.684, 6.08, 9.499], [8.445, 8.74, 11.018], [9.264, 9.726, 7.035], [6.817, 2.217, 12.981], [1.216, 8.904, 13.734], [1.624, 3.633, 6.861], [7.439, 0.833, 13.595], [3.512, 8.974, 15.995], [5.227, 0.574, 5.6], [6.507, 7.136, 11.765], [0.638, 4.596, 5.997], [2.022, 1.733, 15.098], [5.017, 7.252, 7.212], [4.691, 1.342, 15.126], [3.667, 8.274, 12.338], [9.304, 4.631, 7.889], [4.519, 5.859, 5.063], [5.155, 7.275, 5.586], [0.322, 10.137, 7.08], [3.93, 7.192, 13.47], [0.343, 0.947, 11.066], [6.736, 7.377, 5.202], [3.125, 1.278, 12.817], [4.384, 8.617, 5.165], [4.37, 9.854, 7.711], [8.252, 7.87, 13.555], [6.686, 3.13, 17.121], [3.441, 2.069, 14.31], [8.979, 3.137, 5.739], [2.109, 8.755, 12.374], [10.008, 3.449, 8.774], [5.51, 1.729, 12.124], [9.716, 3.493, 10.313], [3.508, 3.374, 23.141], [1.701, 1.668, 20.631], [8.751, 1.963, 22.656], [3.51, 2.002, 24.616], [1.76, 4.492, 22.839], [1.766, 0.358, 18.966], [0.009, 3.377, 23.137], [7.258, 7.986, 17.531], [5.297, 1.601, 20.63], [2.022, 5.51, 18.789], [5.256, 1.963, 22.655], [3.505, 7.262, 24.586], [-0.03, 3.038, 20.972], [0.052, 8.419, 20.948], [9.294, 7.93, 18.741], [1.763, 9.749, 22.827], [6.929, 4.197, 18.946], [6.968, 0.548, 20.802], [7.008, 4.822, 24.66], [0.022, 5.82, 20.483], [3.504, 4.82, 24.662], [0.011, 8.632, 23.108], [5.256, 5.97, 24.225], [8.756, 4.489, 22.845], [10.095, 5.889, 17.55], [3.514, 10.058, 24.646], [8.761, 0.707, 24.233], [1.812, 6.944, 20.475], [5.256, 4.49, 22.849], [0.01, 4.822, 24.654], [7.011, 8.628, 23.112], [3.537, 4.231, 19.349], [0.007, 7.262, 24.579], [5.254, 7.217, 22.633], [3.512, 3.086, 21.037], [8.682, 1.677, 20.563], [5.265, 9.746, 22.83], [1.76, 7.222, 22.629], [1.655, 8.258, 18.795], [-0.06, 0.54, 20.637], [7.005, 2.004, 24.617], [0.012, 10.06, 24.646], [0.01, 2.003, 24.606], [8.781, 1.672, 17.052], [3.512, 8.629, 23.109], [7.005, 7.262, 24.588], [5.267, 1.734, 17.173], [5.008, 8.25, 18.907], [8.731, 2.918, 18.814], [5.089, 8.9, 15.588], [8.752, 7.218, 22.63], [7.015, 10.059, 24.651], [7.039, 3.131, 20.907], [3.523, 5.767, 20.742], [7.096, 8.251, 20.872], [1.76, 5.97, 24.218], [5.2, 5.427, 18.732], [7.005, 3.376, 23.142], [3.535, 0.537, 20.719], [8.925, 7.046, 20.594], [8.758, 5.97, 24.22], [3.565, 3.596, 13.956], [7.704, 5.564, 17.366], [5.263, 0.708, 24.234], [1.764, 1.966, 22.654], [1.77, 1.621, 17.172], [8.76, 9.747, 22.828], [1.763, 0.708, 24.231], [4.589, 9.692, 12.444], [3.458, 9.613, 19.233], [-0.025, 9.737, 19.066], [7.515, 5.737, 20.099], [0.854, 1.401, 12.943], [9.342, 4.359, 12.197], [3.516, 2.669, 17.235], [3.296, 8.409, 20.92], [8.607, 10.71, 18.93], [3.393, 7.48, 16.684], [0.388, 3.071, 17.101], [7.269, 4.441, 15.466], [8.862, 2.953, 15.57], [0.297, 3.39, 13.292], [0.245, 10.152, 13.79], [0.193, 4.089, 15.246], [0.378, 7.517, 13.988], [9.128, 5.5, 14.455], [8.98, 1.423, 10.693], [5.222, 0.38, 18.78], [6.897, 9.47, 19.046], [1.5, 6.681, 17.126], [5.498, 6.974, 17.138], [3.281, 10.166, 17.091], [1.856, 2.914, 19.096], [1.806, 5.401, 15.528], [0.111, 4.258, 18.983], [7.067, 0.598, 16.598], [6.289, 10.269, 14.77], [-0.064, 0.44, 17.217], [2.32, 9.071, 14.939], [5.345, 6.881, 20.504], [3.703, 5.504, 14.572], [5.496, 5.622, 15.611]]}, "run_times": ["melt and quench of 2 cells with the learned potential PET-MAD, 64 runs (174 atoms): 3,226 to 5,689 s each on 4 vCPUs (AMD EPYC, Intel Xeon).", "r²SCAN relaxation, 127 runs (174 atoms): 132 to 1,174 s each on 16 vCPUs (AMD EPYC, Intel Xeon).", "HSE06 single point, 4 runs (174 atoms): 539 to 1,012 s each on 16 vCPUs (AMD EPYC, Intel Xeon)."]}